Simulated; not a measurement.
{"formula": "LiHgO", "space_group": "C2/m", "property": "Bader charges", "method": {"name": "r²SCAN+rVV10, with Bader's analysis of the density", "program": "our DFT code", "known_error": "In our tests on over 100 crystals, our DFT code's and VASP's mean charges of an element differed by 0.01 e in the median, and by about 0.3 e at most, in perchlorates, where our DFT code's match a calculation with all the electrons."}, "notes": ["A Bader charge is not an oxidation state: in a salt it's usually smaller, and in an alloy it also counts how the atoms share the space.", "Our own script averages the atoms' charges, and gives any maximum of the density on a bond between two like atoms of a non-metal or metalloid to those atoms.", "The values leave out spin–orbit coupling.", "The remaining notes are on the crystal's structure and ground state.", "The gap in r²SCAN+rVV10 is typically 20 to 30% too narrow, by our tests."], "caution": "The crystal's structure or ground state is in some doubt; see the notes after the results.", "values": {"mean_charges_e": {"Li": 0.89, "Hg": 0.42, "O": -1.3}, "mean_basin_volumes_Å3": {"Li": 3.2, "Hg": 24.4, "O": 14.9}}, "structure": {"cell": {"a": 11.035, "b": 3.31, "c": 5.183, "beta": 116.11}, "sites": [["Li", "4i", 0.1739, 0, 0.4981], ["Hg", "4i", 0.4076, 0, 0.0895], ["O", "4i", 0.2874, 0, 0.3061]], "relaxed_in": "r²SCAN+rVV10", "starting_structure": "a calculated one from the Open Quantum Materials Database"}, "ground_state": {"method": "r²SCAN+rVV10", "program": "our DFT code", "energy_above_hull_meV_per_atom": 124, "magnetic_order": "none"}, "notes_on_the_results": {"notes": ["The remaining notes are on the crystal's structure and ground state.", "The crystal's relaxation moved far from the starting structure."]}, "run_times": {"this_property": ["Our DFT code, r²SCAN+rVV10 single point with Bader charges (6 atoms, 480 k-points): 18 s on 4 vCPUs (Intel Xeon)."]}}